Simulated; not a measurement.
{"formula": "Ag3RhBr2F6", "space_group": "C2/m", "property": "band gap", "method": {"name": "HSE06, without phonons or spin–orbit coupling", "program": "dft", "known_error": "In our tests HSE06 left no gap in two magnets that are measured to have one of about 1 eV or more."}, "notes": ["The calculation keeps the crystal's symmetry, so it could miss a gap that needs orbitals or charges to order, or atoms to pair.", "Spin–orbit coupling, which is left out, can open a gap in a partly filled 4d or 5d shell.", "An atomic sphere holds only a third to three quarters of a 4d or 5d ion's spin.", "The remaining notes are on the crystal's structure and ground state.", "Without a U, r²SCAN can turn an insulating oxide or halide with moments into a metal.", "r²SCAN can give a metal moments that are too large, or that the real one lacks, and can choose the wrong order."], "caution": "Some of these results are doubtful; see the notes after them.", "structure": {"cell": {"a": 12.86, "b": 6.44, "c": 4.987, "beta": 91.95}, "sites": [["Ag", "2a", 0, 0, 0], ["Ag", "4f", 0.25, 0.25, 0.5], ["Rh", "2d", 0, 0.5, 0.5], ["Br", "4i", 0.1923, 0, 0.8658], ["F", "4i", 0.3769, 0, 0.2788], ["F", "8j", 0.0671, 0.2832, 0.2992]], "relaxed_in": "r²SCAN", "starting_structure": "a calculated one from the Alexandria database"}, "values": {"band_gap_eV": 0.0, "sizes_of_the_largest_moments_within_atomic_spheres_μB": {"Rh": 0.56, "Ag": 0.28, "Br": 0.15}}, "ground_state": {"method": "r²SCAN", "program": "dft", "energy_above_hull_meV_per_atom": 0, "band_gap_eV": 0.0, "magnetic_order": "ferromagnetic"}, "notes_on_the_results": {"notes": ["It isn't counted as a half-metal in HSE06: the majority spin has a gap of 3.18 eV, but the Fermi level lies at or beyond its lower edge.", "HSE06's run for the gap ends with other moments than the ground state's: the net moment per formula unit goes from 1.62 to 2.00 μB.", "The remaining notes are on the crystal's structure and ground state.", "The ground state leaves out spin–orbit coupling, which is strong on Rh, and can change or remove the moments, and with them the order and any gap."]}, "run_times": {"this_property": ["HSE06 single point with band energies, 2 runs (12 atoms, 90 k-points, bands at 12 k-points, spin-polarised): 67 to 82 s each on 16 vCPUs.", "PBEsol+U single point, 4 runs (12 atoms, 18 k-points, spin-polarised): 14 to 19 s each on 4 vCPUs (Intel Xeon), summing to 68 s.", "PBEsol+U search for the lowest filling of the orbitals (12 atoms, 18 k-points, spin-polarised, light settings): 3.4 min on 4 vCPUs (Intel Xeon).", "Together these used 58 vCPU-minutes."]}}